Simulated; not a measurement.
{"step": "H2O2* → 2 OH*", "covered_by": "Cl*, 10 in the cell, or 8.9 a nm²", "face": "Mo(110)", "about": "Part of a network of reactions for the thermal atomic layer deposition of Mo on itself. The slab was cut from the crystal at rev-vdW-DF2's lattice (a = 3.149 Å), and is 6.7 Å thick, with its lowest 50% of atoms held. In rev-vdW-DF2's tests of this slab with Cl, CO and an adatom, a finer k-mesh than the energies' moved an energy of adsorption by up to 0.03 eV (1.5%), a wider cell (where the site was the same) by 0.02 eV (0.8%), and more held layers by 0.02 eV (0.9%), where the percentages are of those energies' mean size. ", "method": "Plane-wave PAW DFT in our DFT code. rev-vdW-DF2 made the structures and vibrations, from starts that learned potentials proposed, and r²SCAN+rVV10, optB88-vdW and RPBE are single points on those structures. optB88-vdW is close kin to rev-vdW-DF2, so their agreement shows little. RPBE has no dispersion, so it binds large fragments too weakly, to the slab and to each other. A star marks what is adsorbed. Energies are electronic, with no zero-point energy unless they say so. PET-MAD ran with D3 dispersion. The slab is Mo64, with its lowest 32 atoms held, in a cell of 1.12 nm² by 22.5 Å, with a dipole correction. Its k-mesh is 2×2 shifted for structures and 3×3 for energies, which are extrapolated from a Gaussian smearing of 0.2 eV. Each energy had a search for lower electronic states. rev-vdW-DF2's also tested for a magnet, and the other methods have spin only where it found one. In a bond or a structure the slab's atoms are marked (s) and the layer's (l), and z is from the slab's highest atom under the layer alone. Atoms count as bonded within 1.22 times the sum of their covalent radii plus 0.1 Å, and hollows of different stacking aren't told apart. Wavenumbers are with the slab held still, so by the reduced mass the stretch of a bond to one of its atoms is too low, by up to about half where that atom is much the lighter. The layer is held still too, so the stretch of a heavy atom's bond to one of its light atoms can be several times too low. The layer's copies are spectators, and whatever the equation names is added to them. Every structure has that same count, which stay whole on the slab but are arranged anew, and its energy is taken against the layer alone, as its own search arranged it, which needn't be the lowest way. What is added can squeeze the spectators into the rest of a small cell, which can cost more than on a wide face at this coverage. Only a metal atom that is added, bare or in a complex, may bond to spectators, and not if one of its ligands is their like. Any other bond to one counts as another species, and so as another step. Whether such a layer would form, or last at a process's temperature, isn't tested here. Each reactant and product is at its lowest found, in a cell of its own with the whole layer.", "the_layer_alone_in_rev-vdW-DF2": {"copies_by_their_bonds": {"Cl to 3 Mo": 10}}, "search": "The learned potential PET-MAD began 18 scans and 40 guesses with the bonds half made, tried tops in 112 further arrangements of the spectators, and refined the lowest. DFT tried 2 of its lowest paths, and a lower one may exist. Moves between sites, of the spectators too, are taken to be faster than the step.", "known_errors": ["Against 15 barriers of small molecules on Ru, Rh, Ir and NiAl, derived from measurements (three are those of functionals that match molecular beams, one of them RPBE), the mean absolute error was 0.41 eV (46% of the mean size) in rev-vdW-DF2, 0.50 (55%) in r²SCAN+rVV10, 0.35 (39%) in optB88-vdW and 0.16 (18%) in RPBE. On average rev-vdW-DF2 put the 7 from the gas 0.56 eV (77%) too low, the 5 splittings on the surface 0.29 eV (31%) too low and the 3 recombinations 0.28 eV (22%) too high. In rev-vdW-DF2, 29 differences between them of over 0.2 eV (0.87 on average) were 58% off, and 86% had the right sign. So rev-vdW-DF2 missed our pass mark (0.2 eV and 25%, with differences under 50% off and 85% right in sign). RPBE met it. Trends between faces are barely tested. No measured case had a halogen, a precursor or a large ligand, or was on Mo or a silicide.", "That check is of clean faces. Among spectators only two values were checked, water's binding among O on Ru and CO's barrier to burning among O on Rh (with 0.44 of a layer, against the measured 0.5), and the mean absolute error was 0.18 eV (20% of the mean size) in rev-vdW-DF2, 0.33 (37%) in r²SCAN+rVV10, 0.18 (21%) in optB88-vdW and 0.27 (30%) in RPBE. These are too few for a pass.", "A lower arrangement may exist. A fragment that is no step's reactant has seldom had such a start.", "Of 161 random states and tops on covered faces, a search twice as long from another seed found one lower by over 0.1 eV for 29 (18%), by 1.12 eV at most, and only a higher one for 25. It found one for 1 of the 2 that had none.", "In 14 random cases with no spin in the narrower cells, VASP's r²SCAN+rVV10 gave the saddles' heights over their two ends within 0.008 eV of this program's on average (1.0% of their mean size), and 0.04 eV at worst."], "outcome": "The top is a saddle that was converged on DFT's forces, with a negative curvature along its mode. DFT relaxations from its two sides gave the structures before and after it. Those could stop at 0.05 eV/Å, so either may be a shelf and no true minimum. The saddle's mode hardly changes the reacting O–O distance, so it's mainly another motion, such as a turn, a slide or an approach to the slab.", "top_above_the_reactants_eV": {"covered": {"rev-vdW-DF2": 0.91, "r²SCAN+rVV10": 0.89, "optB88-vdW": 0.97, "RPBE": 1.34, "range": "0.45 eV, 44% of their mean size (0.08 eV without RPBE)"}}, "top_above_the_free_molecule_eV": {"covered": {"rev-vdW-DF2": 0.71, "r²SCAN+rVV10": 0.63, "optB88-vdW": 0.71, "RPBE": 1.47, "range": "0.84 eV, 95% of their mean size (0.08 eV without RPBE)", "signs": "agree"}}, "top_above_the_products_eV": {"covered": {"rev-vdW-DF2": 5.51, "r²SCAN+rVV10": 5.97, "optB88-vdW": 5.59, "RPBE": 4.88, "range": "1.09 eV, 20% of their mean size (0.46 eV without RPBE)"}}, "reaction_energy_eV": {"covered": {"rev-vdW-DF2": -4.6, "r²SCAN+rVV10": -5.08, "optB88-vdW": -4.62, "RPBE": -3.55, "range": "1.53 eV, 34% of their mean size (0.48 eV without RPBE)", "signs": "agree"}}, "rates": {"about": "By transition-state theory, at kT/h over the highest in free energy of the top and the two sides, with no tunnelling, diffusion or count of equivalent paths. Where two fragments meet, a constant is per site, and is to be multiplied by both coverages. The adsorbate's atoms vibrate harmonically on a rigid slab, with imaginary modes and those under 50 cm⁻¹ raised to that, which understates the entropy of what is loosely bound. They leave out the layer's own vibrations and the entropy of its arrangements.", "°C": [200, 300, 400], "forward": {"rev-vdW-DF2_zero_point_change_to_the_top_eV": 0.0, "rev-vdW-DF2_prefactor_over_the_top_at_300_°C_per_s": "1.4e+11", "log10_rate_constant_per_s": {"rev-vdW-DF2": [1.4, 3.1, 4.3], "r²SCAN+rVV10": [1.6, 3.3, 4.4], "optB88-vdW": [0.8, 2.6, 3.8], "RPBE": [-3.1, -0.6, 1.1], "range": [4.7, 3.9, 3.3], "range_without_RPBE": [0.8, 0.7, 0.6]}}, "backward": {"rev-vdW-DF2_zero_point_change_to_the_top_eV": -0.04, "rev-vdW-DF2_prefactor_over_the_top_at_300_°C_per_s": "5.0e+14", "log10_rate_constant_per_s": {"rev-vdW-DF2": [-43.7, -33.4, -26.2], "r²SCAN+rVV10": [-48.7, -37.5, -29.7], "optB88-vdW": [-44.6, -34.1, -26.8], "RPBE": [-37.0, -27.9, -21.5], "range": [11.7, 9.6, 8.2], "range_without_RPBE": [5.0, 4.1, 3.5]}}, "from_the_gas": {"about": "Of an ideal gas that is trapped at every collision, and then either leaves or takes this step, on 15 sites a nm². It assumes a free way to where the path begins, which may be a ready hole in the layer, so the real chance may be orders of magnitude lower.", "collisions_per_site_and_s_at_10_Pa": [14000.0, 13000.0, 12000.0], "log10_chance_per_collision_if_the_way_in_is_free": {"rev-vdW-DF2": [-11.1, -9.6, -8.5], "r²SCAN+rVV10": [-10.2, -8.9, -7.9], "optB88-vdW": [-11.1, -9.6, -8.5], "RPBE": [-19.2, -16.3, -14.2], "range": [9.0, 7.4, 6.3], "range_without_RPBE": [0.9, 0.7, 0.6]}}}, "in_rev-vdW-DF2": {"apart": {"H2O2*": "it lies clear of the slab", "OH*": "O to 3 Mo"}, "along_the_path": {"before": {"eV_against_the_top_on_the_structures_mesh": -0.49, "parting_O1–O3_Å": 1.46, "bonded": "it lies clear of the slab"}, "top": {"eV_against_the_top_on_the_structures_mesh": 0.0, "parting_O1–O3_Å": 1.46, "bonded": "no bond to the slab"}, "after": {"eV_against_the_top_on_the_structures_mesh": -5.08, "parting_O1–O3_Å": 2.78, "bonded": "O to 3 Mo; O to 2 Mo"}}, "at_the_top": {"bonds_to_the_slab_Å": "none, and the nearest contact is 2.90 Å", "own_bonds_Å": {"O1–H2": 0.98, "O1–O3": 1.46, "O3–H4": 0.99}, "bader_charge_e": -0.08, "bader_charges_e": {"O1": -0.58, "H2": 0.55, "O3": -0.55, "H4": 0.5}, "work_function_eV": {"the_layer_alone": 4.63, "with_it": 4.83}, "wavenumbers_cm-1": "9i 51 87 111 169 319 472 879 1299 1369 3273 3541", "to_the_nearest_spectators_Å": ["H2–Cl(l) 2.31", "H4–Cl(l) 2.83", "O1–Cl(l) 2.95"], "structure_Å": "O1 0.00 0.00 2.86; H2 -0.11 -0.95 3.07; O3 -1.36 0.49 3.10; H4 -1.67 0.59 2.16; Cl(l) 0.15 -2.89 1.85; Cl(l) -4.44 0.58 1.56; Cl(l) 0.58 2.65 1.70"}}, "notes": ["On the clean face's lowest proposed path DFT found no saddle, as it only falls towards the products, so there is no top to compare.", "In RPBE the reactant lies above the free molecule at this structure, so barriers and rates from that state mean little there."], "doubts": ["Some of these results are doubtful; see the notes after them."], "notes_on_the_results": {"doubts": ["In rev-vdW-DF2 1 of 5 starts of H2O2* didn't stay as they were. The lowest of those became H2O* + O*, 3.04 eV below the given state, which may be short-lived."]}, "run_times": ["a search for a fragment's layers with the learned potential PET-MAD (80 atoms): 1,005 s on 16 vCPUs (AMD EPYC).", "anneals by molecular dynamics, and relaxations with a learned potential, and not DFT (74 atoms): 76 s on one shared H100.", "relaxations with a learned potential, and not DFT (74 atoms): 2 s on one shared H100.", "rev-vdW-DF2 relaxation of a slab in our DFT code, 5 runs (74 atoms): 46 to 712 s each on 16 vCPUs (AMD EPYC, Intel Xeon).", "rev-vdW-DF2 single point on a slab in our DFT code, with a search for lower electronic states, 3 runs (74 to 78 atoms): 24 to 925 s each on 16 vCPUs (AMD EPYC, Intel Xeon).", "a search for a fragment's poses with the learned potential PET-MAD (68 atoms): 184 s on 16 vCPUs (AMD EPYC).", "a search for a step's saddles with the learned potential PET-MAD, 2 runs (68 to 78 atoms): 1,195 to 3,041 s each on 16 vCPUs (AMD EPYC, Intel Xeon).", "a search for a fragment's poses among spectators with the learned potential PET-MAD (78 atoms): 428 s on 16 vCPUs (Intel Xeon).", "rev-vdW-DF2 search for a saddle and its ends in our DFT code, with the learned potential PET-MAD choosing the steps (78 atoms): 1,072 s on 16 vCPUs (AMD EPYC).", "r²SCAN+rVV10 single point on a slab in our DFT code, with a search for lower electronic states, 2 runs (74 to 78 atoms): 142 to 449 s each on 16 vCPUs (AMD EPYC, Intel Xeon).", "optB88-vdW single point on a slab in our DFT code, with a search for lower electronic states, 2 runs (74 to 78 atoms): 40 to 58 s each on 16 vCPUs (AMD EPYC).", "RPBE single point on a slab in our DFT code, with a search for lower electronic states, 2 runs (74 to 78 atoms): 28 to 37 s each on 16 vCPUs (AMD EPYC).", "rev-vdW-DF2 force constants of an adsorbate by finite differences in our DFT code (78 atoms): 403 s on 16 vCPUs (Intel Xeon)."]}